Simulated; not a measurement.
{"formula": "CeHBrCl", "space_group": "P6_3mc", "property": "band gap", "method": {"name": "HSE06, without phonons or spin–orbit coupling", "program": "dft", "known_error": "We have no test on such magnets, and in our tests on 44 magnetic insulators of 3d metals HSE06 missed the measured gap by 0.7 eV on average."}, "notes": ["The remaining notes are on the crystal's structure and ground state.", "r²SCAN leaves the 4f electron of trivalent Ce at the Fermi level, which can make an insulator a metal. A partly filled 4f shell has several states in r²SCAN, and a calculation can end in one that is up to 0.1 eV per atom above the lowest.", "r²SCAN+rVV10 can choose the wrong magnetic order, or give one to a crystal that really has none."], "caution": "The crystal's structure or ground state is in some doubt; see the notes after the results.", "values": {"band_gap_eV": 4.17, "gap_type": null, "least_direct_gap_eV": null}, "structure": {"cell": {"a": 4.002, "c": 13.402}, "sites": [["Ce", "2a", 0, 0, 0], ["H", "2b", "1/3", "2/3", 0.0015], ["Br", "2b", "1/3", "2/3", 0.6465], ["Cl", "2b", "1/3", "2/3", 0.3697]], "relaxed_in": "r²SCAN+rVV10", "starting_structure": "a calculated one from the Open Quantum Materials Database"}, "ground_state": {"method": "r²SCAN+rVV10", "program": "dft", "energy_above_hull_meV_per_atom": 0, "band_gap_eV": 0.83, "magnetic_order": "antiferromagnetic", "kind_of_order_is_decided_in_this_method": false}, "notes_on_the_results": {"notes": ["Whether the gap is direct is left open, since the calculated cell, of 16 atoms, is nearly 2 copies of a smaller one, whose bands it folds together.", "The remaining notes are on the crystal's structure and ground state.", "The magnetic order is undecided, since the states that were compared may fill their orbitals differently.", "Relaxing the crystal in its magnetic order failed or led to another order, so its structure is not its own minimum.", "A distortion to a lower symmetry strains the crystal by up to 0.4% and shifts atoms by up to 0.02 Å, which is averaged out in the structure that is given."]}, "run_times": {"this_property": ["HSE06 single point with band energies (16 atoms, 30 k-points, bands at 9 k-points, spin-polarised): 9.2 min on 16 vCPUs (AMD EPYC)."]}}